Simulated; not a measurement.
{"material": "amorphous Si₁₄Ge₅Se₈₁", "family": "infrared chalcogenide glasses", "design": {"base": "Se", "second": "Ge", "second_percent": 5, "third": "Si", "third_percent": 14, "fourth": null, "fourth_percent": 0}, "nominal_atomic_percent": {"Ge": 5.0, "Se": 81.0, "Si": 14.0}, "method": "One cell of this glass, which learned potentials quenched from the melt and DFT then relaxed. One cell's values scatter about the glass's. The melts were cooled under a load, which was chosen to bring six trial glasses near their measured densities. So fast a quench leaves more disorder than a real glass has, and the composition may really crystallise or unmix. VASP then calculated the cells in r²SCAN+rVV10 at one k-point, without spin. A cell counts as relaxed if no force is over 0.15 eV/Å. A learned potential proposes how the ions follow a strain or a field, and directions in which it slides are pinned. That can leave one cell's modulus a fifth too high. The moduli are Voigt's averages, an upper bound. Neighbours are counted within 0.4 Å of the sum of their covalent radii but not across four-membered rings, and their means are over the atoms. The mean bond length averages each kind of bond's median. The formation energy is from the elements' crystals and molecules, whose runs had their own cutoff and k-meshes, with no correction. The electrons' responses are plain r²SCAN's. The spectrum is of independent electrons on a finer mesh, with the empty bands raised by HSE06's shift. Tauc's line is fitted where α is 100,000 to 400,000 per cm. The index is at 1550 nm, from that spectrum alone. The index leaves out the defects' absorption, below the Tauc gap or under 0.25 eV in r²SCAN. A nearly gapless cell's index can be a fifth from the others'.", "check_against_measurements": {"summary": "Against measurements on chalcogenide films and glasses, this method's mean error, and its root-mean-square error in a change, were: density 3% low and 4% (32 cases, and 1 with no value); Young's modulus 14% low and 20% (32 cases); index 7% high and 11% (18 cases); dielectric constant κ 4% high and 24% (8 cases, and 2 with no value); Tauc gap 22% low and 29% (27 cases). Over amorphous materials of all sorts, they were 1% high and 2% for 50 bond lengths, and 1% high and 13% for 53 coordination numbers. Between like materials the Tauc gap did no better than predicting no change. There were too few cases to judge dielectric constant κ. No formation energy or thermal conductivity was compared.", "properties": {"density": {"bar": "met", "least_change_taken_as_resolved": "10%"}, "Young's modulus": {"bar": "missed, with an error in a change of 20%, against a bar of 13% and 44% for predicting no change", "least_change_taken_as_resolved": "22%"}, "refractive index": {"bar": "missed, with an error in a change of 11%, against a bar of 3.5% and 22% for predicting no change", "least_change_taken_as_resolved": "13%"}, "mean bond length": {"bar": "missed, with an error in a change of 2.7% among films, against a bar of 2% and 22% for predicting no change", "least_change_taken_as_resolved": "4%"}, "mean coordination number": {"bar": "missed, with an error in a change of 13% (15% among films), against a bar of 10% and 69% for predicting no change", "least_change_taken_as_resolved": "17%"}}, "failed": {"Tauc gap, between like materials": "an error in a change of 29%, against a bar of 9% and 24% for predicting no change"}}, "atoms_in_the_cell": {"Ge": 5, "Se": 81, "Si": 14}, "density_g_per_cm3": 3.693, "youngs_modulus_gpa": 9.211, "mean_coordination": 2.38, "mean_bond_length_angstrom": 2.328, "formation_energy_ev_per_atom": -0.176, "static_dielectric_constant": 6.081, "refractive_index": 2.243, "tauc_gap_ev": 2.012, "bulk_modulus_gpa": 7.722, "shear_modulus_gpa": 3.54, "electronic_dielectric_constant": 5.053, "hse06_gap_between_levels_at_gamma_ev": 2.253, "failures": [], "structure_from_the_learned_potential": {"cubic_cell_side_angstrom": 14.523, "positions_angstrom": {"Ge": [[8.714, 12.509, 8.681], [5.66, 10.984, 8.826], [13.105, 8.367, 8.219], [14.008, 2.146, 13.447], [13.38, 4.746, 12.045]], "Se": [[14.038, 4.372, 14.312], [11.159, 10.481, 13.366], [4.271, 6.876, 5.253], [5.488, 13.195, 8.037], [3.812, 6.026, 1.877], [5.042, 9.154, 12.53], [4.481, 4.649, 11.198], [10.745, 2.213, 1.724], [10.094, 8.461, 5.684], [13.373, 9.936, 1.939], [8.285, 11.167, 1.081], [9.962, 14.132, 13.911], [8.412, 6.883, 5.886], [11.164, 12.654, 12.509], [3.299, 7.076, 8.86], [10.835, 8.288, 8.908], [1.849, 7.29, 12.247], [2.508, 9.119, 2.709], [14.227, 6.511, 7.214], [9.712, 0.164, 5.426], [9.407, 5.561, 2.124], [6.821, 3.955, 8.987], [9.667, 4.886, 5.434], [1.565, 1.841, 6.73], [5.0, 2.994, 0.287], [4.266, 3.207, 4.467], [0.094, 9.136, 9.909], [4.682, 11.354, 0.962], [2.88, 14.458, 6.122], [2.041, 10.099, 6.234], [6.472, 8.218, 14.164], [3.192, 5.057, 7.766], [13.326, 9.92, 14.128], [13.498, 11.076, 10.475], [14.225, 0.024, 10.368], [8.491, 6.753, 10.988], [12.107, 8.084, 2.624], [12.444, 2.546, 11.696], [1.758, 1.851, 12.8], [9.435, 6.182, 14.389], [4.713, 11.637, 4.777], [11.103, 0.724, 8.946], [5.301, 14.193, 13.947], [2.059, 12.537, 12.689], [3.689, 10.676, 10.095], [8.32, 3.242, 12.253], [5.996, 12.802, 12.218], [2.821, 5.225, 12.811], [5.743, 9.297, 7.165], [7.384, 12.804, 6.732], [1.21, 1.435, 3.101], [0.093, 12.651, 9.053], [12.967, 9.983, 6.455], [7.729, 10.846, 10.04], [11.668, 13.2, 2.631], [6.422, 8.715, 3.168], [3.463, 0.002, 10.149], [5.601, 7.609, 8.78], [9.009, 0.057, 9.854], [7.198, 4.942, 2.438], [0.177, 9.054, 5.206], [10.169, 9.164, 3.44], [10.768, 11.831, 7.786], [3.441, 3.422, 9.539], [2.935, 8.883, 13.548], [0.686, 4.801, 10.497], [13.799, 4.67, 8.593], [10.565, 4.421, 9.368], [12.229, 6.816, 11.926], [1.146, 4.86, 4.37], [7.881, 2.405, 7.533], [4.505, 0.097, 2.705], [7.673, 12.665, 2.835], [6.957, 2.733, 1.627], [1.349, 12.418, 3.185], [7.793, 3.515, 5.471], [13.132, 14.119, 5.993], [13.696, 0.223, 0.24], [10.15, 4.198, 13.369], [5.337, 1.826, 12.864], [12.262, 2.287, 3.537]], "Si": [[10.669, 6.494, 10.301], [2.031, 2.804, 4.72], [3.877, 12.602, 11.322], [4.318, 7.831, 3.195], [3.38, 5.231, 3.973], [8.525, 4.54, 10.383], [2.52, 14.265, 3.834], [11.704, 0.219, 4.313], [5.381, 12.543, 2.771], [11.525, 0.211, 0.938], [6.42, 9.871, 1.192], [2.674, 10.855, 4.195], [11.139, 13.958, 7.059], [1.655, 14.485, 11.549]]}}, "structure_relaxed_by_dft": {"cubic_cell_side_angstrom": 14.762, "positions_angstrom": {"Ge": [[8.892, 12.783, 8.659], [5.804, 11.331, 8.922], [13.577, 8.531, 8.674], [14.304, 2.109, 13.638], [13.647, 4.654, 12.21]], "Se": [[14.317, 4.344, 14.487], [11.357, 10.778, 13.372], [4.113, 7.091, 5.684], [5.602, 13.538, 8.102], [3.613, 6.03, 2.372], [4.736, 9.406, 12.871], [4.92, 5.53, 12.23], [10.954, 2.197, 1.646], [10.359, 8.661, 5.71], [13.374, 9.897, 1.826], [8.105, 11.086, 1.038], [10.348, 14.431, 13.891], [8.791, 6.991, 5.975], [11.765, 12.986, 12.668], [3.8, 7.417, 9.482], [11.243, 8.191, 8.984], [1.684, 7.352, 12.592], [2.447, 9.28, 2.984], [0.097, 6.803, 7.635], [9.909, 0.021, 5.248], [9.223, 5.726, 1.615], [7.158, 3.626, 8.571], [10.051, 5.152, 5.065], [1.501, 1.62, 6.994], [4.841, 2.997, 0.434], [4.276, 3.331, 5.084], [14.727, 9.499, 10.555], [4.519, 11.491, 1.113], [2.99, 14.645, 6.301], [2.161, 10.438, 6.471], [5.979, 8.251, 14.553], [3.599, 5.284, 8.716], [13.351, 9.898, 14.249], [13.411, 11.415, 10.368], [14.463, 0.084, 10.404], [8.724, 6.549, 10.742], [11.862, 8.187, 2.4], [12.671, 2.475, 11.927], [1.792, 1.856, 12.905], [9.065, 6.06, 14.07], [4.841, 11.799, 4.874], [11.459, 0.579, 8.755], [5.127, 14.408, 14.237], [1.994, 12.752, 12.667], [3.822, 10.979, 10.175], [8.382, 3.031, 11.887], [5.933, 13.064, 12.512], [2.918, 5.581, 13.503], [5.932, 9.604, 7.279], [7.487, 13.15, 6.773], [1.384, 1.526, 3.323], [14.739, 12.906, 9.094], [13.432, 10.26, 7.009], [7.869, 11.253, 10.154], [11.834, 13.363, 2.411], [6.298, 8.752, 3.315], [3.509, 0.09, 10.283], [6.057, 7.994, 8.974], [9.378, 0.073, 9.782], [7.012, 5.341, 2.274], [0.266, 9.318, 5.594], [10.125, 9.36, 3.464], [10.785, 11.914, 7.566], [4.582, 3.973, 10.616], [2.565, 9.239, 13.714], [0.786, 4.731, 10.744], [14.218, 4.876, 8.81], [10.911, 4.286, 9.249], [12.391, 6.643, 12.021], [1.082, 4.812, 4.908], [8.517, 2.401, 7.065], [4.619, 0.055, 2.879], [7.705, 12.723, 2.723], [6.567, 3.046, 2.047], [1.445, 12.659, 3.334], [8.318, 3.619, 5.067], [13.322, 14.123, 5.818], [14.016, 0.263, 0.297], [9.988, 4.032, 13.276], [5.652, 1.837, 13.372], [12.483, 2.181, 3.461]], "Si": [[10.964, 6.333, 10.261], [2.062, 2.776, 5.128], [3.905, 12.906, 11.428], [4.175, 7.913, 3.552], [3.298, 5.309, 4.523], [8.761, 4.346, 10.051], [2.615, 14.512, 4.009], [11.913, 0.08, 4.151], [5.406, 12.692, 2.826], [11.792, 0.24, 0.808], [6.17, 9.904, 1.328], [2.747, 11.086, 4.38], [11.321, 14.03, 6.894], [1.651, 14.758, 11.608]]}}, "run_times": ["melt and quench on a learned NEP in LAMMPS, and an anneal on PET-MAD-S 1.6, 6 runs (100 atoms): 1,259 to 1,301 s each on 4 vCPUs (AMD EPYC).", "r²SCAN+rVV10 relaxation in VASP, 6 runs (100 atoms): 382 to 1,409 s each on 16 vCPUs (AMD EPYC, Intel Xeon).", "r²SCAN response to a field in VASP, 4 runs (100 atoms): 1,431 to 2,053 s each on 16 vCPUs (AMD EPYC, Intel Xeon).", "r²SCAN+rVV10 force constants in VASP, 4 runs (100 atoms): 406 to 841 s each on 16 vCPUs (AMD EPYC, Intel Xeon).", "r²SCAN+rVV10 elastic constants in VASP, 6 runs (100 atoms): 771 to 1,273 s each on 16 vCPUs (AMD EPYC, Intel Xeon).", "HSE06 levels in VASP, 4 runs (100 atoms): 177 to 357 s each on 16 vCPUs (AMD EPYC).", "r²SCAN optical spectrum in VASP, 4 runs (100 atoms): 474 to 854 s each on 16 vCPUs (AMD EPYC)."]}